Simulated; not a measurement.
{"material": "amorphous Si₈₂B₁₈ oxide", "nominal_atomic_percent": {"B": 6.19, "O": 65.64, "Si": 28.18}, "how_its_cells_were_made": "The learned potential PET-MAD-S 1.6 cooled 6 melts of about 99 atoms (starting temperature 4400 to 4500 K) at 120 K/ps, with its pressure corrected to DFT's, to 45% of their starting temperature, and then to 300 K in a few ps. VASP, in r²SCAN+rVV10 without spin, then relaxed each glass's atoms and volume at 0 K. Springs kept the hot anions from pairing. So fast a quench leaves more disorder than a real glass has, and the composition may really crystallise or unmix.", "cell": "Number 2 of 6. One cell's values scatter about the glass's.", "atoms_in_the_cell": {"B": 6, "O": 65, "Si": 28}, "structure": {"method": "A learned potential's quench, last relaxed in r²SCAN+rVV10 by our DFT code.", "cubic_cell_side_angstrom": 11.06, "positions_angstrom": {"B": [[4.57, 6.49, 7.18], [9.21, 6.36, 5.96], [8.1, 0.75, 0.22], [0.34, 1.02, 3.91], [0.12, 5.79, 8.97], [0.37, 9.44, 11.03]], "O": [[0.54, 9.08, 9.71], [1.96, 3.07, 8.54], [8.52, 4.43, 9.14], [4.75, 6.05, 4.05], [6.06, 8.62, 10.09], [6.81, 3.34, 2.47], [9.6, 6.39, 4.65], [0.84, 1.41, 6.8], [4.87, 1.7, 1.85], [2.83, 4.19, 3.5], [8.35, 9.81, 5.01], [0.9, 6.01, 7.87], [1.07, 10.97, 3.7], [6.86, 8.25, 1.35], [3.12, 10.78, 2.11], [3.47, 1.56, 7.04], [0.93, 2.25, 3.8], [10.03, 6.51, 9.12], [0.46, 4.81, 9.87], [2.15, 3.45, 5.9], [7.24, 6.64, 8.97], [2.47, 6.81, 3.17], [1.36, 7.26, 5.52], [10.65, 0.77, 9.05], [7.83, 10.46, 0.04], [6.7, 7.65, 4.95], [0.42, 8.4, 3.43], [5.45, 3.68, 0.2], [10.07, 0.82, 4.15], [2.91, 4.2, 10.68], [3.3, 6.18, 6.83], [7.07, 1.62, 0.44], [5.13, 10.63, 8.78], [0.79, 2.36, 10.81], [9.18, 4.23, 3.21], [2.37, 10.84, 8.61], [9.83, 2.79, 7.57], [0.35, 10.77, 0.32], [8.76, 7.54, 6.5], [5.4, 10.29, 1.01], [7.88, 1.41, 5.13], [4.97, 10.66, 6.16], [4.98, 6.05, 10.32], [9.24, 5.2, 6.69], [6.85, 0.87, 7.45], [10.85, 6.11, 2.32], [9.63, 0.23, 6.71], [8.49, 6.37, 0.14], [4.07, 5.45, 1.6], [3.42, 0.77, 4.46], [2.81, 9.19, 4.26], [0.29, 8.4, 0.84], [5.46, 2.15, 5.54], [4.82, 7.4, 8.17], [7.36, 3.37, 6.97], [6.91, 9.26, 7.15], [9.16, 7.99, 2.18], [2.05, 8.37, 7.7], [0.44, 4.68, 4.45], [3.73, 0.69, 10.75], [3.22, 9.16, 10.04], [5.61, 5.88, 6.54], [7.04, 4.92, 4.63], [9.36, 1.28, 0.18], [7.34, 5.94, 2.35]], "Si": [[3.53, 5.6, 3.1], [10.74, 7.74, 2.17], [6.57, 9.45, 0.32], [1.55, 3.59, 10.01], [6.9, 2.0, 6.27], [5.99, 10.55, 7.42], [4.31, 1.03, 5.77], [7.98, 7.12, 1.49], [7.69, 8.58, 5.87], [2.64, 10.68, 3.64], [1.95, 9.29, 8.98], [4.27, 0.35, 1.19], [6.07, 2.61, 1.24], [1.61, 3.59, 4.39], [1.8, 7.92, 4.12], [10.85, 1.06, 10.63], [3.72, 10.68, 9.55], [1.88, 6.93, 7.0], [8.57, 6.0, 9.63], [10.48, 1.3, 7.56], [8.72, 3.96, 7.59], [10.29, 5.32, 3.64], [2.1, 2.38, 7.11], [6.03, 6.15, 5.0], [7.59, 4.56, 3.15], [4.32, 4.85, 0.14], [9.0, 0.25, 5.21], [5.78, 7.17, 9.44]]}}, "density": {"method": "The volume that VASP's r²SCAN+rVV10 gave after the learned potential's quench.", "known_error": "It was 4% from the measured density (root mean square) in 45 oxide glasses and dense films.", "g_per_cm3": 2.32}, "thermal_conductivity": {"method": "Calculated by the harmonic theory of Allen and Feldman, in r²SCAN+rVV10 without spin, by our plane-wave PAW DFT code. That relaxed the cell's atoms again at its volume, to 0.003 eV/Å, and found its force constants by perturbation theory, at 500 eV and Γ. They were interpolated to 4×4×4 wavevectors, with the long-ranged forces of the Born charges. A mode's diffusivity sums its couplings to the others by the heat flux, and we gave that sum's delta function a Gaussian's standard deviation of 1.6 meV, which is four spacings of the lower half of the modes. The modes have Bose–Einstein statistics, and the structure is frozen at every temperature. Anharmonicity, the long free paths of sound waves, any electrons' heat and a film's interfaces are left out.", "known_error": "It usually reads low, and it failed its check on films. For about 55 bulk oxide glasses at room temperature, it gave a median 0.8 of the measured value, and 0.65 to 1.1 for eight in ten. About a quarter of those were measured as diffusivities, which we multiplied by our own heat capacities. For 19 oxide and nitride films the median was 0.8 too, but that range was 0.5 to 1.6, and it predicted the changes between one laboratory's films no better than assuming none. In–Zn and In–Ga–Zn oxides read 0.45 to 0.75, and no oxide of Hf or Zr could be checked. Other temperatures are nearly unchecked, and the cold values can be much lower still, as Si₃N₄'s was at 100 K.", "at_300_k_w_per_m_k": 1.03, "along_x_y_and_z_at_300_k_w_per_m_k": [1.13, 1.1, 0.875], "by_temperature_w_per_m_k": {"100 K": 0.521, "150 K": 0.719, "200 K": 0.857, "250 K": 0.958, "300 K": 1.03, "400 K": 1.14, "500 K": 1.21, "600 K": 1.25}}, "dielectric_response": {"method": "Perturbation theory in r²SCAN+rVV10 by our DFT code, on a shifted 2×2×2 mesh, with the ions' part from the harmonic modes at Γ. One soft mode can dominate that part in a cell.", "known_error": "These weren't themselves checked against measurements. In 356 oxide cells both constants were a median 2% above those of a method in VASP, whose static constant erred by about 25% against measured oxides. That one was 1.6 to 1.8 times too high for five of nine films with much La or Zr, and only 0.4 to 0.6 of the four highest measured constants, those of Nb₂O₅, SrTa₂O₆, LaLuO₃ and a bismuth borate.", "electronic_dielectric_constant": 2.24, "static_dielectric_constant": 4.02, "mean_born_charges_e": {"B": 2.3, "O": -1.62, "Si": 3.27}}, "run_times": ["r²SCAN+rVV10 relaxation, perturbation theory with a field and Allen–Feldman sums in our DFT code (99 atoms): 419 s on 16 vCPUs (AMD EPYC)."]}